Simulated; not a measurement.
{"formula": "Sc2MnNi9", "space_group": "P4/mmm", "property": "optical response and colour of a metal", "method": {"name": "r²SCAN", "program": "dft", "known_error": "In our tests on 21 metals, its reflectance near 633 nm missed the measured one by 4 percentage points in the median, but by 19 to 28 in copper, TiN and AuAl₂, and in an earlier test by 38 in VN."}, "notes": ["The spectrum is that of independent particles, without local fields or spin–orbit coupling. The free electrons' damping isn't calculated, but taken as 0.1 eV. The transitions between bands are smeared by 0.1 eV, and their lifetimes, which would smooth peaks and dips, are left out.", "A reflectance is a flat surface's at normal incidence, and the colour is that of its mirror reflection in daylight. They and ε are means over polarisations. The film is free-standing and has that mean ε, and the sunlight is AM1.5G. The sphere is far smaller than the wavelength, and a value for a range is a mean over photon energy. The dip is the lowest clear local minimum from 390 to 750 nm, and its place is only rough.", "These are the figures of the magnetic order that is given, and can change much with that order. The plasma energy and colour can be far off if the moments are false.", "The lowest plasmon is taken as the first energy at which ε₁ rises through zero with an ε₂ under 2, or under 5 if that zero is sharp. The strongest peak of energy loss can lie far higher. Over 8 eV ε₁ often grazes zero, so the plasmon can be many eV wide, and another zero could have counted. Its energy hasn't been tested against measurement.", "The remaining notes are on the crystal's structure and ground state.", "r²SCAN can give a metal moments that are too large, or that the real one lacks, and can choose the wrong order."], "values": {"unscreened_plasma_energy_of_free_electrons_eV": 3.94, "least_unscreened_plasma_energy_over_polarisations_eV": 3.15, "polarisation_of_plasmon_and_onset": "across c", "lowest_plasmon_eV": 12.68, "interband_onset_eV": null, "reflectance_percent": {"450 nm": 58, "550 nm": 60, "633 nm": 59, "650 nm": 59}, "permittivity_at_633_nm": {"ε1": 3.3, "ε2": 31}, "dip_in_reflectance": {"wavelength_nm": 420, "reflectance_percent": 56}, "interband_ε2": {"0.5 eV": 40, "0.75 eV": 37, "1 eV": 40, "1.25 eV": 37, "1.5 eV": 26, "2 eV": 31, "3 eV": 19, "5 eV": 8.9}, "colour_CIELAB": {"L*": 82, "a*": -2, "b*": 2, "C*": 2}, "sunlight_absorbed_by_an_opaque_piece_percent": 40, "daylight_through_a_10_nm_film_percent": 15, "width_of_hyperbolic_range_eV": 0.0, "absorption_of_a_small_sphere_in_water_um2_per_um3": {"400 to 700 nm": 11, "700 to 1350 nm": 4.2}, "mean_interband_ε2_from_800_to_2500_nm": 36}, "structure": {"cell": {"a": 3.638, "c": 10.887}, "sites": [["Sc", "2g", 0, 0, 0.3298], ["Mn", "1a", 0, 0, 0], ["Ni", "1c", 0.5, 0.5, 0], ["Ni", "2e", 0, 0.5, 0.5], ["Ni", "2h", 0.5, 0.5, 0.3304], ["Ni", "4i", 0, 0.5, 0.1578]], "relaxed_in": "r²SCAN", "starting_structure": "a calculated one from the Alexandria database"}, "ground_state": {"method": "r²SCAN", "program": "dft", "energy_above_hull_meV_per_atom": 42, "magnetic_order": "ferromagnetic"}, "notes_on_the_results": {"notes": ["The free electrons' plasma energy is 3.94 eV (4.3 across c and 3.2 along c). The plasmon is given for light polarised across c, where the crystal conducts best. That polarisation's ε₁ first rises through zero at 0.76 eV, but with an ε₂ of 35 that is too damped to count as a plasmon. The lowest zero that is sharp, or has little loss, is the plasmon at 12.68 eV.", "For light polarised across c, the ε₂ of the transitions between bands is already over 1 at 0.3 eV, the lowest energy that is looked at, so no onset is given. A clear window, in which it stays under 1 just above the plasmon, is looked for only where the plasmon lies under 5 eV.", "The absorption of a small sphere of it in water has no strong, clear peak between 0.5 and 5 eV, but rises to 59 μm² per μm³ by 5 eV. The sphere's plasmon needs ε₁ near −3.5 and a small ε₂.", "From 0.45 eV to 0.75 eV, ε₁ is negative for one polarisation and positive for another, and that is the widest of several such stretches. But to count as hyperbolic it has to be larger in size than ε₂ in both, and no such range is 0.05 eV wide. Within that stretch it comes nearest at 0.54 eV, where ε is −31 + 41i across c and 12 + 64i along c."]}, "run_times": {"this_property": ["r²SCAN single point with independent-particle optics (12 atoms, 588 k-points, 147-point k-mesh for the optics, 211 bands, k·p interpolation between the k-points, spin-polarised): 60 s on 16 vCPUs (AMD EPYC)."]}}